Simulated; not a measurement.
{"material": "amorphous Si₀.₆Ca₀.₄O₁.₆ on GaP", "family": "amorphous insulators on silicon, germanium and other cubic channels", "design": {"channel": "GaP", "host": "Si", "guest": "Ca", "share": 0.4, "nitrogen": 0}, "what": "one cell of amorphous Si₀.₆Ca₀.₄O₁.₆", "formula": "Ca18O72Si27", "method": "Quenched from the melt with the learned potential PET-MAD, which also gave the vibrations, and relaxed with its cell in r²SCAN (our DFT code). The gap with vibrations is from one snapshot, so its difference from the gap at rest is noisy. A gap is at Γ. It passes over one filled level for every 20 anions, and up to as many empty ones that are spread over fewer than ten atoms. The optical permittivity is from r²SCAN in VASP.", "check_against_measurements": {"summary": "This method failed its check, against internal photoemission from one group on 12 channels and photoemission from seven groups on silicon. Between channels, a change in the insulator's conduction edge over the channel's valence edge was 0.68 eV off (root mean square), where 0.5 was allowed and predicting no change gives 0.70. A change of insulator was 0.69 eV off for electrons, against 0.64, and 0.87 for holes, against 0.92. Without silica, both were about twice as far off as predicting no change. Against internal photoemission, the conduction edges of insulators other than silica lay 0.5 eV too low on silicon, on average, and 0.5 eV too high on germanium. Barriers for holes were 0.7 eV too high on average, and Al₂O₃'s and HfO₂'s on silicon 0.9 to 2.3 eV too high. Nine of the alloy channels weren't compared, SiGe among them. The channel's gap, which the barrier for electrons subtracts, is unchecked, as are the density, the permittivity and the bonds.", "properties": {}}, "caveats": ["By our own rule, a cell is partly crystallised if its cations' strongest Bragg peak is over half a perfect crystal's. Glassy ones have 0.15 to 0.4 of it, and some lie between.", "The hybrid's gaps of these glasses can miss those of real films by about 2 eV either way. Silica's is 9.9 eV against a measured 8.9 (Afanas'ev and Stesmans, 2000)."], "quench_ps": 13.8, "partly_crystallised": false, "density_g_cm3": 2.505, "optical_permittivity_zz": 2.416, "gap_ev": {"r2scan": 4.698, "hse06": 5.728, "dielectric_dependent_pbe0": 8.044, "dielectric_dependent_pbe0_with_vibrations": 7.895}, "cations": {"Ca": {"anions_around": 5.556, "median_bond_angstrom": 2.368}, "Si": {"anions_around": 4.0, "median_bond_angstrom": 1.63}}, "largest_force_left_ev_angstrom": 0.034, "structure_from_learned_potential": {"lattice_angstrom": [[12.122, 0.0, 0.0], [0.0, 12.122, 0.0], [0.0, 0.0, 12.122]], "sites_fractional": [["Ca", 0.58, 0.9923, 0.9023], ["O", 0.8404, 0.6776, 0.6651], ["Ca", 0.4196, 0.2215, 0.8871], ["O", 0.9375, 0.8778, 0.6219], ["O", 0.5755, 0.3438, 0.9699], ["O", 0.7259, 0.8692, 0.6365], ["O", 0.6953, 0.188, 0.0572], ["Si", 0.0501, 0.5013, 0.242], ["O", 0.6485, 0.1925, 0.3055], ["Ca", 0.7522, 0.4996, 0.6048], ["O", 0.6093, 0.3676, 0.6086], ["O", 0.2161, 0.2951, 0.4454], ["O", 0.5964, 0.1678, 0.8585], ["O", 0.7002, 0.0412, 0.4461], ["Si", 0.7866, 0.8513, 0.9131], ["O", 0.2714, 0.8215, 0.6739], ["O", 0.7546, 0.4813, 0.2438], ["O", 0.4757, 0.5229, 0.91], ["O", 0.9833, 0.0627, 0.7325], ["O", 0.9496, 0.7023, 0.3235], ["O", 0.4091, 0.9642, 0.1914], ["O", 0.9588, 0.465, 0.3362], ["O", 0.8062, 0.3771, 0.4523], ["O", 0.281, 0.5482, 0.8264], ["O", 0.8856, 0.4, 0.7256], ["Ca", 0.0477, 0.4178, 0.9915], ["Si", 0.666, 0.2438, 0.9424], ["O", 0.9881, 0.2778, 0.109], ["Ca", 0.8255, 0.5746, 0.0823], ["Si", 0.0683, 0.6854, 0.3823], ["Si", 0.3366, 0.3439, 0.4203], ["O", 0.4956, 0.4518, 0.1324], ["Si", 0.3702, 0.454, 0.8532], ["O", 0.616, 0.9773, 0.2478], ["O", 0.1214, 0.8054, 0.3947], ["O", 0.2809, 0.6106, 0.0428], ["Si", 0.8234, 0.7029, 0.3695], ["Si", 0.1185, 0.5904, 0.6145], ["O", 0.3727, 0.6933, 0.4641], ["O", 0.4261, 0.1417, 0.0558], ["O", 0.0476, 0.0805, 0.5212], ["Ca", 0.3585, 0.7778, 0.0653], ["Ca", 0.8816, 0.002, 0.4504], ["O", 0.5329, 0.9438, 0.7149], ["Si", 0.8074, 0.4225, 0.837], ["O", 0.0203, 0.0265, 0.1014], ["O", 0.2422, 0.0061, 0.0665], ["O", 0.0234, 0.2228, 0.3241], ["Si", 0.1837, 0.7859, 0.7599], ["O", 0.247, 0.5742, 0.5915], ["Ca", 0.0317, 0.3373, 0.462], ["O", 0.4878, 0.829, 0.349], ["O", 0.1595, 0.9742, 0.2645], ["Ca", 0.4049, 0.8724, 0.5774], ["Si", 0.3957, 0.7303, 0.336], ["Si", 0.4819, 0.396, 0.6188], ["Si", 0.8211, 0.4663, 0.356], ["Si", 0.9757, 0.9307, 0.7415], ["Ca", 0.5295, 0.256, 0.1799], ["O", 0.3276, 0.4832, 0.4133], ["O", 0.8806, 0.4918, 0.9236], ["Si", 0.14, 0.0436, 0.1458], ["Si", 0.8309, 0.7934, 0.6043], ["Ca", 0.9446, 0.6555, 0.838], ["O", 0.3889, 0.3137, 0.3029], ["O", 0.7961, 0.5843, 0.4279], ["O", 0.5612, 0.7272, 0.6836], ["O", 0.6712, 0.8265, 0.8403], ["O", 0.0881, 0.8766, 0.786], ["O", 0.8237, 0.7949, 0.4673], ["O", 0.6454, 0.5598, 0.0247], ["O", 0.7468, 0.7259, 0.2653], ["O", 0.1035, 0.6792, 0.7136], ["O", 0.4586, 0.5257, 0.5817], ["O", 0.1711, 0.1725, 0.1828], ["O", 0.9952, 0.5397, 0.1324], ["O", 0.8127, 0.0342, 0.262], ["Si", 0.0724, 0.2633, 0.2088], ["O", 0.3293, 0.3649, 0.9395], ["Si", 0.2173, 0.6189, 0.9256], ["Si", 0.2187, 0.8847, 0.3458], ["Si", 0.6168, 0.843, 0.7098], ["O", 0.09, 0.5898, 0.9265], ["O", 0.1303, 0.5939, 0.3036], ["Si", 0.9768, 0.137, 0.6182], ["Si", 0.0191, 0.3688, 0.7203], ["O", 0.4235, 0.3867, 0.7443], ["O", 0.71, 0.4964, 0.7875], ["O", 0.4221, 0.9361, 0.9781], ["O", 0.1322, 0.3927, 0.2216], ["O", 0.2327, 0.7486, 0.8817], ["O", 0.4275, 0.6304, 0.2595], ["O", 0.0556, 0.6336, 0.5043], ["O", 0.2848, 0.9498, 0.4378], ["O", 0.0622, 0.4707, 0.6374], ["Ca", 0.6022, 0.6076, 0.2087], ["Ca", 0.3258, 0.481, 0.1982], ["O", 0.5476, 0.7995, 0.1422], ["O", 0.7736, 0.3032, 0.887], ["Si", 0.6928, 0.0689, 0.3177], ["O", 0.8832, 0.8847, 0.8268], ["Ca", 0.1808, 0.1196, 0.4027], ["O", 0.0285, 0.2619, 0.6379], ["Ca", 0.7587, 0.8787, 0.1616], ["Ca", 0.8686, 0.1327, 0.1038], ["Si", 0.5158, 0.8925, 0.2311], ["Ca", 0.6983, 0.2258, 0.5051], ["O", 0.8215, 0.7383, 0.9735], ["O", 0.4132, 0.3195, 0.5311], ["O", 0.8536, 0.1488, 0.5738], ["O", 0.2909, 0.792, 0.2755], ["Ca", 0.6138, 0.6364, 0.8397], ["Si", 0.549, 0.4684, 0.0127], ["O", 0.0803, 0.3508, 0.8303], ["Si", 0.377, 0.0205, 0.07], ["Si", 0.3529, 0.5683, 0.5133], ["O", 0.7526, 0.9506, 0.9931]]}, "structure_after_r2scan": {"lattice_angstrom": [[11.973, -0.008, -0.159], [-0.008, 11.972, -0.01], [-0.159, -0.01, 12.174]], "sites_fractional": [["Ca", 0.5616, 0.0082, 0.8876], ["O", 0.8454, 0.6866, 0.6363], ["Ca", 0.3247, 0.2129, 0.8866], ["O", 0.9495, 0.8823, 0.6123], ["O", 0.5925, 0.3391, 0.9959], ["O", 0.735, 0.8835, 0.6314], ["O", 0.6891, 0.1385, 0.9586], ["Si", 0.0448, 0.4876, 0.2465], ["O", 0.6222, 0.1782, 0.2171], ["Ca", 0.6985, 0.5571, 0.6015], ["O", 0.6068, 0.3765, 0.6227], ["O", 0.2019, 0.3059, 0.4522], ["O", 0.5133, 0.1926, 0.8454], ["O", 0.7093, 0.1012, 0.4094], ["Si", 0.8061, 0.8424, 0.9084], ["O", 0.2995, 0.8098, 0.7047], ["O", 0.7457, 0.482, 0.2396], ["O", 0.4966, 0.5195, 0.8965], ["O", 0.9738, 0.0654, 0.7326], ["O", 0.9617, 0.701, 0.3443], ["O", 0.4316, 0.9919, 0.1969], ["O", 0.9489, 0.4636, 0.3376], ["O", 0.7931, 0.3838, 0.4514], ["O", 0.2841, 0.5574, 0.8386], ["O", 0.9227, 0.3664, 0.7643], ["Ca", 0.0401, 0.3978, 0.0007], ["Si", 0.6261, 0.2431, 0.9032], ["O", 0.979, 0.2497, 0.1096], ["Ca", 0.8269, 0.5637, 0.0817], ["Si", 0.0786, 0.6614, 0.3997], ["Si", 0.3207, 0.3586, 0.4238], ["O", 0.4826, 0.4675, 0.1251], ["Si", 0.3781, 0.4614, 0.8513], ["O", 0.6468, 0.9558, 0.2422], ["O", 0.149, 0.7724, 0.4279], ["O", 0.2605, 0.6118, 0.0535], ["Si", 0.8276, 0.7097, 0.3626], ["Si", 0.1352, 0.5823, 0.6313], ["O", 0.3825, 0.71, 0.4728], ["O", 0.3596, 0.1583, 0.0626], ["O", 0.0608, 0.0757, 0.5292], ["Ca", 0.3335, 0.7897, 0.0605], ["Ca", 0.8985, 0.074, 0.41], ["O", 0.5358, 0.931, 0.7066], ["Si", 0.8111, 0.4039, 0.8335], ["O", 0.0061, 0.9884, 0.1161], ["O", 0.2345, 0.9721, 0.1036], ["O", 0.0046, 0.2164, 0.338], ["Si", 0.1902, 0.7883, 0.7675], ["O", 0.266, 0.5862, 0.61], ["Ca", 0.0066, 0.3404, 0.4799], ["O", 0.5006, 0.8394, 0.3484], ["O", 0.1305, 0.9481, 0.2925], ["Ca", 0.4008, 0.8788, 0.584], ["Si", 0.4082, 0.7398, 0.3424], ["Si", 0.4775, 0.4028, 0.6191], ["Si", 0.809, 0.471, 0.3546], ["Si", 0.9847, 0.9304, 0.7336], ["Ca", 0.479, 0.2715, 0.165], ["O", 0.3149, 0.4989, 0.4239], ["O", 0.8588, 0.4313, 0.9547], ["Si", 0.1242, 0.0126, 0.1703], ["Si", 0.837, 0.8085, 0.5854], ["Ca", 0.9336, 0.6315, 0.8041], ["O", 0.3656, 0.3307, 0.3041], ["O", 0.7837, 0.5944, 0.4192], ["O", 0.605, 0.7121, 0.687], ["O", 0.6826, 0.847, 0.8405], ["O", 0.1105, 0.8984, 0.7693], ["O", 0.8159, 0.8115, 0.4504], ["O", 0.6476, 0.5619, 0.03], ["O", 0.7709, 0.729, 0.2441], ["O", 0.1064, 0.6874, 0.7112], ["O", 0.4744, 0.5352, 0.5733], ["O", 0.1506, 0.144, 0.2075], ["O", 0.9996, 0.531, 0.1331], ["O", 0.8211, 0.0658, 0.2343], ["Si", 0.054, 0.2438, 0.2191], ["O", 0.3484, 0.3757, 0.9447], ["Si", 0.2024, 0.6125, 0.9321], ["Si", 0.2167, 0.8711, 0.3659], ["Si", 0.6343, 0.8413, 0.7082], ["O", 0.0781, 0.5662, 0.9148], ["O", 0.1317, 0.5773, 0.3078], ["Si", 0.9953, 0.1407, 0.6225], ["Si", 0.0571, 0.3501, 0.7484], ["O", 0.4051, 0.4034, 0.732], ["O", 0.7662, 0.5193, 0.777], ["O", 0.4066, 0.9558, 0.9815], ["O", 0.1165, 0.3715, 0.2267], ["O", 0.2084, 0.7485, 0.8968], ["O", 0.4392, 0.6275, 0.2843], ["O", 0.0662, 0.5917, 0.5134], ["O", 0.2843, 0.9512, 0.4479], ["O", 0.0895, 0.466, 0.6803], ["Ca", 0.6024, 0.6203, 0.2032], ["Ca", 0.3191, 0.5025, 0.207], ["O", 0.5172, 0.7952, 0.1396], ["O", 0.7169, 0.3065, 0.8244], ["Si", 0.6927, 0.0853, 0.2778], ["O", 0.9039, 0.87, 0.8208], ["Ca", 0.1887, 0.1225, 0.4121], ["O", 0.0684, 0.2537, 0.6539], ["Ca", 0.8442, 0.89, 0.1743], ["Ca", 0.8512, 0.1187, 0.0555], ["Si", 0.5268, 0.8966, 0.2257], ["Ca", 0.7055, 0.2425, 0.5319], ["O", 0.8213, 0.7114, 0.9392], ["O", 0.4098, 0.3282, 0.5265], ["O", 0.883, 0.1882, 0.564], ["O", 0.2961, 0.7968, 0.2834], ["Ca", 0.6465, 0.6415, 0.8602], ["Si", 0.5513, 0.4675, 0.0141], ["O", 0.1282, 0.3164, 0.8539], ["Si", 0.3622, 0.0277, 0.0832], ["Si", 0.3598, 0.5833, 0.5188], ["O", 0.7992, 0.9293, 0.0055]]}, "run_times": ["r²SCAN and HSE06 on the channel's crystal in our DFT code (8 atoms): 15 s on 16 vCPUs (AMD EPYC).", "melt, quench and vibrations of the glass with PET-MAD, 6 runs (117 atoms): 1,856 to 2,880 s each on 4 vCPUs (AMD EPYC).", "r²SCAN relaxation of the glass in our DFT code, 6 runs (117 atoms): 149 to 402 s each on 16 vCPUs (AMD EPYC).", "levels of the glass in our DFT code, once with HSE06 and twice with dielectric-dependent PBE0, 6 runs (117 atoms): 276 to 575 s each on 16 vCPUs (AMD EPYC).", "melt and quench of the insulator on the channel with PET-MAD, 10 runs (230 atoms): 533 to 1,181 s each on 16 vCPUs (AMD EPYC, Intel Xeon).", "r²SCAN relaxation of the stack in our DFT code, 10 runs (230 atoms): 179 to 466 s each on 16 vCPUs (Intel Xeon)."]}